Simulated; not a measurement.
{"film": "Co", "face": "Co(0001)", "precursor": "Co(iPr-amd)2", "co_reactants": ["Al(CH3)3"], "abbreviations": {"HiPr-amd": "N,N'-diisopropylacetamidine, C8H18N2", "iPr-amd": "N,N'-diisopropylacetamidinate, C8H17N2"}, "about": "A calculated cycle of thermal atomic layer deposition (ALD), in growth on one face of the film itself, so it says nothing of nucleation on another material. Its values are calculated, and use a measurement only where they say so. The precursor and the process may never have been tried, and volatility wasn't calculated. * marks an adsorbed species, (g) a gas and (s) a solid. Formulas show which atoms are joined, and no multiple bonds.", "caveat": "In rev-vdW-DF2's tests of this slab with Cl, CO and an adatom, a finer k-mesh than the energies' moved an energy of adsorption by up to 0.02 eV (1.2%), a wider cell (where the site was the same) by 0.01 eV (0.7%), and more held layers by 0.02 eV (0.9%), where the percentages are of those energies' mean size. r²SCAN+rVV10 makes the clean slab a stronger magnet than rev-vdW-DF2 does (1.80 μB an atom against 1.67), and can stand apart on it: counted from CH₄ and H₂, it puts a C atom 0.67 eV higher, against at most 0.13 on the pure metals without spin.", "series": ["Thermal ALD on Co(0001) with Al(CH3)3, in which the metal's precursor changes", "Thermal ALD on Co(0001) from Co(iPr-amd)2, in which the co-reactant changes", "Thermal ALD from Co(iPr-amd)2 and Al(CH3)3, in which the film or its face changes"], "conditions": "Co(iPr-amd)2 at 10 Pa for 2 s, then Al(CH3)3 at 100 Pa for 10 s, each followed by 5 s in vacuum. Single Al(CH3)3 units are in equilibrium with larger molecules, which are taken to land as such units with no barrier.", "method": {"slab": "The slab was cut from the crystal at rev-vdW-DF2's lattice (a = 2.478, c = 4.003 Å), and is 6.0 Å thick, with its lowest 50% of atoms held. It's a magnet in rev-vdW-DF2, with up to 1.7 μB on an atom, and the learned potentials that proposed its structures take no spin.", "dft": "Plane-wave PAW DFT in our DFT code. Each adsorbed fragment and each step was calculated alone on a slab about 11 to 14 Å wide. Learned potentials proposed poses and paths, and rev-vdW-DF2 gave the structures and the adsorbates' harmonic vibrations. r²SCAN+rVV10, optB88-vdW and RPBE are single points on those. optB88-vdW is close kin to rev-vdW-DF2, so their agreement shows little. RPBE has no dispersion, and can leave a molecule unbound on those structures, which acts as a false barrier to its landing, so its kinetics means little for bulky precursors.", "network": "The steps were listed by rule: the loss of each ligand, the scissions of small fragments, chosen transfers of H and of ligands, and the ways to volatile products. A step outside that list may be faster. A metal complex or silane that any of our cycles doses is taken only in the pose in which it lands, even where a step makes it on the face. Some have a form that is lower by 0.2 to about 2 eV, so such a step can be far too slow. A larger ligand breaks down only by the one or two routes that a rough search with the learned potential PET-MAD found easiest, and takes H in one order. That choice matters: for one Ru precursor, adding other cycles' carbon fragments cut the growth 7 to 600 times, and the precursor's own deposition thousands of times. The co-reactant by itself runs on all this cycle's steps, which depend on the precursor's ligands, so its own deposit, and whether growth counts as self-limited, can differ greatly between cycles on one face.", "rates": "Harmonic transition-state theory, on the adsorbates' own modes less a saddle's lowest, with those under 50 cm⁻¹ raised to that, and ideal gases with their full entropy. There's no tunnelling, and equivalent paths count once. Diffusion and a molecule's landing in its adsorbed state are assumed to have no barrier. An atom joins or leaves a solid, with no barrier, as a bare adatom. On a flat face a lone one usually lies well above the solid, so the last ligand may leave more easily at a real step or island. A metal atom can also do so with one of the face's O, as at a kink, and in a further run with one halogen. Either can give etching, which may or may not be real. Where DFT's layers of a compound film's own elements, or of Al or Zn, gather into islands, atoms also pass straight between those and the solids, which can speed etching as well as growth, though a step's values are a lone adatom's. Other atoms first have to leave theirs.", "simulation": "Our own mean-field rate equations, with 15 sites a nm² and nothing fitted to measurements, ran from the clean face for up to 100 cycles. Residues can go on building up for thousands, so even a growth that isn't marked as still changing may later fall, or stop. By-products never return, one with a metal, Si or B but no C or H leaves no faster than its vapour pressure in that functional allows (where it isn't also a reactant, and the calculated solids and 100 Pa of O2 can make it up; RPBE's is often many powers of ten above the others', and can give false etching), and the face keeps its structure. In a cycle, residues stay on top and block the face, and a solid that their chemical potentials favour is only noted. The precursor was also run by itself, on the steps that all its cycles on this face share, and once more with its metal's carbides, nitrides, oxides and phosphides free to grow and one atomic layer of the film within reach. Any carbon of its own can also become graphite, with no barrier, in a third such run, and in no other. In those three its own O, and its N except on a nitride, are crowded as its other fragments are. No other solid has a surface of its own, so the model can miss the growth of an oxide that ends a real window. The cycles ended sooner only where they repeated exactly, or were very slow to integrate. Any others are marked as still changing if their deposit varied by over 5% plus 0.005 atoms a nm² in the last 30, unless they swing. A swing's mean can depend on the time steps. Bare foreign adatoms that are under 1e-20 a site name no solid, unless the face also holds islands of them, or bare carbon chains.", "crowding": "A fragment's binding weakens as in DFT's layers of it, or of one with the same two or more atoms other than H, and steeply beyond the densest, which a small cell can make too sharp for a large ligand. Any other, and NH3, is raised by the layer's spreading pressure times its van der Waals footprint, and if it's volatile by at most its binding. Any attraction in DFT's layers is left out, unless single atoms gather into islands. A gas with a calculated vapour pressure counts as volatile above 1e-4 Pa, a sharp switch that can itself start or stop the growth. Only this cycle's own layers lend their curves, so another cycle on this face may crowd the same fragment differently. A molecule that may lie on top of the layer takes almost no room, so one that evaporates slowly can pile up past a layer. A metal complex's saddle is raised as its reactants are, and any other by the mean of its two sides. There are no hydrogen bonds between unlike species, so NH3 and H2O are hindered too much. In 5678 of our rev-vdW-DF2 calculations of a fragment or a saddle in a layer of another, made after this rule was chosen, the mean rise was 0.52 eV, and 0.80 eV by this rule, whose mean error was 0.50 eV (77% of the rises' mean size). 40% of those layers were of O, CO, Cl or F, and 75% on pure metals. A full layer can jam, since a step's products need their whole size in it, which can give a false lack of growth. Growth can be very sensitive to those sizes: making one residue 7% smaller cut one cycle's a hundredfold, and giving fragments that differ only in H their own sizes, in place of one, moved some onsets by over 200 K, in several functionals alike. The model also assumes that H crowds only H, that bare metal atoms crowd only each other, that a co-reactant's own O, N, halogen, Si, B, Al or Zn species crowd only each other (but for O beside a halide or oxide precursor), and that all the rest crowd each other. In DFT's layers those groups do crowd each other. The assumption stands in for a real layer's defects and for reactions on top of it, so the groups' amounts can add up to more than a real face holds. One further run has a single group. Where a layer was calculated in two cells, and its lone fragment binds more strongly in the wider one than in the narrower, that gain is left out, as is any smaller repulsion."}, "checks_against_measurements": ["This model missed our pass mark against published processes (70% of each outcome right, and temperatures within 50 K, better than guessing their median and 75% in order). So did an earlier version, whose cases guided its changes. It ran at its own doses, on flat faces, and is fitted to no case, but wasn't built blind to any. Growth counted, self-limited or not, at any temperature that the paper tried, unless one foreign solid stayed favoured. The figures are rev-vdW-DF2's. Its new cases are too few for a pass. Of 6 processes that grew the metal, it grew it in 3, but all of those are just old cases with one more dose. In 6 that grew an oxide or a nitride, it grew no metal, but nothing else either. For 7 precursors, its temperatures of decomposition were a mean 219 K from the published ones (42% of the absolute temperature; +162 K with its sign), or 120 K (23%; +40 K) if their carbon can become graphite, against 85 K for guessing their median. Many of the published ones are only upper bounds, and one is disputed. On the old cases, which are no test of the changes, it grew the metal in 19 of the 24 that did (RPBE in 4, and rev-vdW-DF2 in 2 if every adsorbate crowds every other), and wrongly in 3 of the 11 that didn't. It was off by 78 K (16%; +58 K) in 18 lowest reported temperatures of growth, against 47 K for guessing, and by 267 K (50%; +255 K) in 8 of decomposition, or 126 K (24%; +37 K) with graphite, against 86 K. Temperatures outside 50 to 650 °C count as those ends, and without graphite 9 of the 15 precursors didn't decompose below 650 °C. Most of the processes that grew the metal burn the ligands of Ru, Rh or Ir, and none confirms the model's growth from a chloride, or of a silicide or an aluminide.", "The model also missed our pass mark on published processes for Co, Cu, Ni, Pt, W and four nitrides, with no silicide or aluminide among them. They were listed beforehand, but the model was then changed after runs on closely related cycles, and a few weren't calculated. In rev-vdW-DF2 it grew the metal in 13 of 15 that did (7 if every adsorbate crowds every other, and 4 in RPBE), though two of those were only a Cu precursor's own decomposition. The count stayed at 13 until more of nitrogen's steps were added, which made it 14, but that came after these results had been seen, so the gain is no test. It grew the metal in just 2 of 12 more that had been set aside as poorer tests. It grew a conducting nitride in 2 of 10 that did, and only from 450 °C. Of 28 that gave an oxide, another nitride or nothing, it wrongly grew the conductor in 11 (4 with that crowding), and nothing in 14. With O₂ or O₃ as the only co-reactant, all 12 processes of Co, Cu, Ni and W really gave oxides, but it gave the metal in 7. It was off by a mean 122 K (23% of the absolute temperature; +89 K with its sign) in 11 lowest reported temperatures of growth, most of all on the nitrides, against 79 K for guessing their median. In 11 temperatures of decomposition, many only bounds and none on Cu or Ni, it was off by 264 K (51%; +264 K), or 135 K (26%; +84 K) with graphite, against 66 K. Those figures count as 650 °C the 2 that didn't grow below that, and the 7 that didn't decompose (1 with graphite).", "Against the tabulated enthalpies of 26 whole reactions of 12 precursors (halides, carbonyls and RuO₄), for each molecule of precursor, the mean absolute error was 1.57 eV (47% of the mean size) in rev-vdW-DF2, 1.59 (47%) in r²SCAN+rVV10, 1.94 (57%) in optB88-vdW and 1.76 (52%) in RPBE. Every one was too far uphill in every method, so the methods' spread doesn't show this error. VASP repeated three of them in all but RPBE, and was a further 0.05 to 0.36 eV uphill (2% to 13% of the error). In rev-vdW-DF2, 93 differences between them of over 0.3 eV (5.1 on average) were 15% off, and 95% had the right sign. So rev-vdW-DF2 missed our pass mark (0.5 eV and 15%). For 3 that burn two precursors' ligands, the mean absolute error was 5.53 eV (8.9% of the mean size) in rev-vdW-DF2, 4.46 (7.1%) in r²SCAN+rVV10, 5.67 (9.1%) in optB88-vdW and 4.88 (7.8%) in RPBE. So rev-vdW-DF2 missed our pass mark (the same).", "Against 15 barriers of small molecules on Ru, Rh, Ir and NiAl, derived from measurements (three are those of functionals that match molecular beams, one of them RPBE), the mean absolute error was 0.41 eV (46% of the mean size) in rev-vdW-DF2, 0.50 (55%) in r²SCAN+rVV10, 0.35 (39%) in optB88-vdW and 0.16 (18%) in RPBE. On average rev-vdW-DF2 put the 7 from the gas 0.56 eV (77%) too low, the 5 splittings on the surface 0.29 eV (31%) too low and the 3 recombinations 0.28 eV (22%) too high. In rev-vdW-DF2, 29 differences between them of over 0.2 eV (0.87 on average) were 58% off, and 86% had the right sign. So rev-vdW-DF2 missed our pass mark (0.2 eV and 25%, with differences under 50% off and 85% right in sign). RPBE met it. Trends between faces are barely tested. No measured case had a halogen, a precursor or a large ligand, or was on Mo or a silicide.", "Against 9 binding energies of H, O and small molecules on Ru, Rh and Ir, derived from measurements, the mean absolute error was 0.33 eV (29% of the mean size) in rev-vdW-DF2, 0.49 (43%) in r²SCAN+rVV10, 0.33 (29%) in optB88-vdW and 0.29 (25%) in RPBE. In rev-vdW-DF2, all of them were too strong. RPBE's error is mostly that of NH₃ and two alkanes, which it binds too weakly or not at all. In rev-vdW-DF2, 7 differences between them of over 0.2 eV (0.61 on average) were 25% off, and 100% had the right sign. So rev-vdW-DF2 missed our pass mark (0.2 eV and 25%, with differences under 50% off and 85% right in sign). Trends between faces are barely tested. No measured case had a halogen, a precursor or a large ligand, or was on Mo or a compound."], "this_network": {"fragments": 71, "steps": {"with a saddle": 101, "with no saddle on their lowest proposed path": 1, "with an estimated top": 1, "left out for want of a value": 1}, "layers": 14, "left_out": ["CH3NH2* → CH3* + NH2*"]}, "how_steps_are_given": "Each functional's list is the reaction energy and the barrier (electronic, in eV), and log10 of the rate constant per second at 200, 300 and 400 °C. All are for the bare face, and count from reactants that lie apart, so crowding changes them. A rate is the constant times each reactant's coverage, and a landing's is for one site at its dose's pressure. The bonds and the prefactor are rev-vdW-DF2's, and the prefactor goes with the electronic barrier at 300 °C. The lists of fastest steps rank only scissions, chosen transfers and desorption, and not additions or most other reverse steps, which may be faster.", "cycle": {"simulation": "rev-vdW-DF2's at 400 °C", "outcome": "no growth of Co, with solid C favoured", "route": "A closed route for one unit of film, which doesn't run at any useful rate. It's pieced together from the commonest steps in any of that simulation's cycles, with a preference for taking up a co-reactant and for ordinary by-products.", "net": {"reaction": "Co(iPr-amd)2(g) + 2 Al(CH3)3(g) → Co(s) + 2 Al(iPr-amd)(CH3)2(g) + 1/2 CH3CH2CH3(g) + 1/2 CH4(g)", "electronic energy, and free energy at 200, 300 and 400 °C with each gas at 1 bar, in eV": {"rev-vdW-DF2": [-5.26, -4.88, -4.83, -4.77], "r²SCAN+rVV10": [-4.88, -4.5, -4.45, -4.39], "optB88-vdW": [-5.15, -4.78, -4.72, -4.66], "RPBE": [-4.64, -4.26, -4.21, -4.15]}, "agreement": "The functionals agree on the sign at 300 °C, where they differ by up to 0.62 eV, or 14% of its mean size.", "by_other_methods": {"about": "Enthalpy at 298 K, partly from measurement. The gases and the solid's free atoms are in each method, in Gaussians, with rev-vdW-DF2's vibrations. The atoms condense by their elements' measured enthalpies of sublimation (CRC Handbook, 2000), and a compound forms from its elements in rev-vdW-DF2. It has no spin–orbit coupling, whose lowering of a heavy atom would put deposition further downhill. No rate or simulation uses it. Against the tabulated enthalpies of 12 reductions of gaseous halides and oxides by H₂, the mean absolute error was 0.46 eV (20% of the mean size) in ωB97M-V, 0.55 (23%) in ωB97M(2) and 0.35 (15%) in CCSD(T). So ωB97M-V missed our pass mark (0.5 eV and 15%). On the 26 reactions by which the slabs' methods were checked, the mean absolute error was 0.72 eV (21% of the mean size) in ωB97M-V, 0.85 (25%) in ωB97M(2) and 0.32 (9.4%) in CCSD(T). On the 3 that burn ligands, the mean absolute error was 1.68 eV (2.7% of the mean size) in ωB97M-V, 1.68 (2.7%) in ωB97M(2) and 0.32 (2.1%) in CCSD(T) (on the 1 that gave a value). No scored case had Rh or Ir. The double hybrid ωB97M(2) can break down on Ni and Co complexes: it gives 4.0 eV for Ni(CO)4 → Ni + 4 CO, over twice CCSD(T)'s 1.9. No scored case had Co.", "enthalpy_at_25_°C_eV": {"ωB97M-V": -4.71, "ωB97M(2)": -4.45}}}, "doses": [{"dose": "Co(iPr-amd)2", "sum": "Co(iPr-amd)2(g) + 16/3 Al(CH3)* + 1/6 C* → Co(s) + 2 Al(iPr-amd)(CH3)2(g) + 10/3 Al* + 1/2 CH3CH2CH3(g)", "steps": [{"step": "Co(iPr-amd)2(g) → Co(iPr-amd)2*", "rev-vdW-DF2": [-3.02, 0.0, 3.6, 3.6, 3.6], "r²SCAN+rVV10": [-3.11, 0.0, 3.6, 3.6, 3.6], "optB88-vdW": [-3.23, 0.0, 3.6, 3.6, 3.6], "RPBE": [1.28, 1.28, -18.5, -16.0, -14.3]}, {"step": "Co(iPr-amd)2* → Co(iPr-amd)* + iPr-amd*", "note": "Its top is the highest of several saddles.", "rev-vdW-DF2": [-0.56, 0.71, 5.1, 6.4, 7.3], "r²SCAN+rVV10": [-0.61, 0.5, 7.5, 8.3, 8.9], "optB88-vdW": [-0.42, 0.79, 4.3, 5.7, 6.7], "RPBE": [-0.76, 1.03, 1.7, 3.6, 4.9], "bonds_at_the_saddle": "Co–N 2.87 Å", "log10_prefactor": 12.7}, {"step": "Co(iPr-amd)* → Co* + iPr-amd*", "rev-vdW-DF2": [0.1, 0.55, 6.9, 7.9, 8.6], "r²SCAN+rVV10": [0.1, 0.55, 6.8, 7.8, 8.5], "optB88-vdW": [0.12, 0.57, 6.7, 7.7, 8.4], "RPBE": [0.16, 0.85, 3.7, 5.3, 6.4], "bonds_at_the_saddle": "Co–N 2.61 Å", "log10_prefactor": 12.7}, {"step": "Al(CH3)* → Al* + CH3*", "times": "10/3", "rev-vdW-DF2": [0.52, 1.19, -0.6, 1.5, 3.0], "r²SCAN+rVV10": [0.73, 1.24, -1.2, 1.0, 2.5], "optB88-vdW": [0.62, 1.25, -1.3, 0.9, 2.5], "RPBE": [1.08, 1.63, -5.3, -2.4, -0.3], "bonds_at_the_saddle": "Al–C 2.34 Å", "log10_prefactor": 11.9}, {"step": "Al(CH3)* + CH3* → Al(CH3)2*", "times": "2", "rev-vdW-DF2": [0.54, 0.56, 6.4, 7.5, 8.3], "r²SCAN+rVV10": [0.53, 0.69, 5.0, 6.3, 7.3], "optB88-vdW": [0.44, 0.49, 7.1, 8.1, 8.8], "RPBE": [0.38, 0.49, 7.2, 8.2, 8.8], "bonds_at_the_saddle": "Al–C 2.22 Å", "log10_prefactor": 12.4}, {"step": "Al(CH3)2* + iPr-amd* → Al(iPr-amd)(CH3)2*", "times": "2", "note": "Its top isn't a converged saddle, but is held where a learned potential's was.", "rev-vdW-DF2": [0.13, -1.4, 0.6, 2.1], "r²SCAN+rVV10": [0.26, 1.44, -4.5, -1.9, -0.1], "optB88-vdW": [-0.09, 1.3, -3.0, -0.6, 1.0], "RPBE": [-0.86, 2.02, -10.7, -7.0, -4.4], "log10_prefactor": 10.8}, {"step": "Al(iPr-amd)(CH3)2* → Al(iPr-amd)(CH3)2(g)", "times": "2", "rev-vdW-DF2": [1.09, 1.09, 7.4, 9.4, 10.7], "r²SCAN+rVV10": [1.31, 1.31, 5.0, 7.4, 9.0], "optB88-vdW": [1.3, 1.3, 5.2, 7.5, 9.1], "RPBE": [-0.55, 0.0, 13.0, 13.1, 13.1], "log10_prefactor": 18.9}, {"step": "CH3* → CH2* + H*", "times": "4/3", "rev-vdW-DF2": [0.1, 0.65, 7.7, 8.7, 9.4], "r²SCAN+rVV10": [0.29, 0.85, 5.6, 7.0, 8.0], "optB88-vdW": [0.14, 0.7, 7.2, 8.3, 9.1], "RPBE": [0.22, 0.77, 6.5, 7.7, 8.6], "bonds_at_the_saddle": "C–H 1.71 Å", "log10_prefactor": 14.4}, {"step": "CH2* → CH* + H*", "times": "4/3", "rev-vdW-DF2": [-0.38, 0.19, 11.6, 11.9, 12.1], "r²SCAN+rVV10": [-0.24, 0.37, 9.7, 10.3, 10.7], "optB88-vdW": [-0.37, 0.22, 11.3, 11.6, 11.8], "RPBE": [-0.31, 0.25, 11.0, 11.4, 11.6], "bonds_at_the_saddle": "C–H 1.58 Å", "log10_prefactor": 13.5}, {"step": "CH* → C* + H*", "times": "5/6", "rev-vdW-DF2": [0.28, 1.03, 3.3, 5.1, 6.3], "r²SCAN+rVV10": [0.4, 1.22, 1.3, 3.4, 4.9], "optB88-vdW": [0.33, 1.09, 2.7, 4.5, 5.9], "RPBE": [0.44, 1.2, 1.6, 3.6, 5.1], "bonds_at_the_saddle": "C–H 1.66 Å", "log10_prefactor": 14.2}, {"step": "2 C* → C2*", "times": "1/2", "rev-vdW-DF2": [-0.29, 1.16, 1.1, 3.2, 4.8], "r²SCAN+rVV10": [-1.29, 0.87, 4.3, 5.9, 7.0], "optB88-vdW": [-0.31, 1.18, 0.9, 3.1, 4.6], "RPBE": [-0.58, 1.06, 2.2, 4.2, 5.5], "bonds_at_the_saddle": "C–C 1.90 Å", "log10_prefactor": 13.5}, {"step": "C2* + H* → CHC*", "times": "1/2", "rev-vdW-DF2": [-0.48, 0.74, 5.9, 7.3, 8.3], "r²SCAN+rVV10": [-0.34, 0.94, 3.8, 5.6, 6.8], "optB88-vdW": [-0.49, 0.76, 5.7, 7.1, 8.1], "RPBE": [-0.53, 0.78, 5.5, 7.0, 8.0], "bonds_at_the_saddle": "C–H 1.69 Å", "log10_prefactor": 13.9}, {"step": "CHC* + CH* → CHCHC*", "times": "1/2", "rev-vdW-DF2": [0.07, 0.9, 3.2, 4.9, 6.1], "r²SCAN+rVV10": [0.01, 0.94, 2.7, 4.5, 5.7], "optB88-vdW": [0.05, 0.93, 2.8, 4.6, 5.8], "RPBE": [0.01, 0.92, 3.0, 4.7, 5.9], "bonds_at_the_saddle": "C–C 2.00 Å", "log10_prefactor": 12.8}, {"step": "CHCHC* + H* → CH2CHC*", "times": "1/2", "rev-vdW-DF2": [0.05, 0.5, 7.9, 8.9, 9.5], "r²SCAN+rVV10": [-0.1, 0.57, 7.2, 8.3, 9.0], "optB88-vdW": [0.01, 0.51, 7.8, 8.7, 9.4], "RPBE": [-0.05, 0.51, 7.7, 8.7, 9.4], "bonds_at_the_saddle": "C–H 1.66 Å", "log10_prefactor": 13.3}, {"step": "CH2CHC* + H* → CH3CHC*", "times": "1/2", "rev-vdW-DF2": [0.06, 0.9, 4.0, 5.7, 6.9], "r²SCAN+rVV10": [0.16, 1.3, 3.5, 5.0], "optB88-vdW": [-0.1, 0.85, 4.5, 6.1, 7.3], "RPBE": [-0.33, 0.8, 5.0, 6.6, 7.6], "bonds_at_the_saddle": "C–H 1.57 Å", "log10_prefactor": 13.6}, {"step": "CH3CHC* + H* → CH3CHCH*", "times": "1/2", "rev-vdW-DF2": [0.31, 0.56, 7.4, 8.4, 9.2], "r²SCAN+rVV10": [0.2, 0.61, 6.8, 7.9, 8.7], "optB88-vdW": [0.3, 0.57, 7.2, 8.3, 9.0], "RPBE": [0.27, 0.58, 7.1, 8.2, 9.0], "bonds_at_the_saddle": "C–H 1.60 Å", "log10_prefactor": 13.3}, {"step": "CH3CHCH* + H* → CH3CHCH2*", "times": "1/2", "rev-vdW-DF2": [0.02, 0.52, 7.7, 8.7, 9.4], "r²SCAN+rVV10": [-0.09, 0.59, 7.0, 8.1, 8.9], "optB88-vdW": [-0.03, 0.53, 7.6, 8.7, 9.4], "RPBE": [-0.04, 0.54, 7.5, 8.5, 9.3], "bonds_at_the_saddle": "C–H 1.67 Å", "log10_prefactor": 13.3}, {"step": "CH3CHCH2* + H* → CH3CH2CH2*", "times": "1/2", "rev-vdW-DF2": [0.35, 0.5, 7.6, 8.5, 9.2], "r²SCAN+rVV10": [0.37, 0.51, 7.4, 8.4, 9.1], "optB88-vdW": [0.33, 0.53, 7.3, 8.3, 9.0], "RPBE": [0.23, 0.48, 7.8, 8.7, 9.4], "bonds_at_the_saddle": "C–H 1.47 Å", "log10_prefactor": 13.0}, {"step": "CH3CH2CH2* + H* → CH3CH2CH3*", "times": "1/2", "rev-vdW-DF2": [0.05, 0.9, 3.9, 5.7, 7.0], "r²SCAN+rVV10": [0.18, 1.11, 1.6, 3.8, 5.4], "optB88-vdW": [-0.16, 0.79, 5.0, 6.6, 7.8], "RPBE": [-0.56, 0.64, 6.6, 8.0, 8.9], "bonds_at_the_saddle": "C–H 1.63 Å", "log10_prefactor": 13.6}, {"step": "CH3CH2CH3* → CH3CH2CH3(g)", "times": "1/2", "rev-vdW-DF2": [0.34, 0.34, 11.8, 12.3, 12.6], "r²SCAN+rVV10": [0.42, 0.42, 10.9, 11.6, 12.0], "optB88-vdW": [0.42, 0.42, 10.9, 11.6, 12.0], "RPBE": [-0.23, 0.0, 13.0, 13.1, 13.1], "log10_prefactor": 15.3}, {"step": "Co* → Co(s)", "reaction_energy_eV": {"rev-vdW-DF2": -1.03, "r²SCAN+rVV10": -0.95, "optB88-vdW": -0.98, "RPBE": -0.94}}]}, {"dose": "Al(CH3)3", "sum": "2 Al(CH3)3(g) + 10/3 Al* → 16/3 Al(CH3)* + 1/2 CH4(g) + 1/6 C*", "steps": [{"step": "Al(CH3)3(g) → Al(CH3)* + 2 CH3*", "times": "2", "note": "No minimum was found for Al(CH3)3*, whose pieces stand for it.", "rev-vdW-DF2": [-2.26, 0.0, 5.0, 4.9, 4.9], "r²SCAN+rVV10": [-2.49, 0.0, 5.0, 4.9, 4.9], "optB88-vdW": [-2.04, 0.0, 5.0, 4.9, 4.9], "RPBE": [-0.76, 0.0, 5.0, 4.9, 4.9]}, {"step": "Al* + CH3* → Al(CH3)*", "times": "10/3", "rev-vdW-DF2": [-0.52, 0.67, 5.8, 7.1, 8.0], "r²SCAN+rVV10": [-0.73, 0.51, 7.6, 8.5, 9.2], "optB88-vdW": [-0.62, 0.64, 6.2, 7.4, 8.2], "RPBE": [-1.08, 0.55, 7.1, 8.2, 8.9], "bonds_at_the_saddle": "Al–C 2.34 Å", "log10_prefactor": 13.0}, {"step": "CH3* → CH2* + H*", "times": "1/6", "values": "as above"}, {"step": "CH2* → CH* + H*", "times": "1/6", "values": "as above"}, {"step": "CH* → C* + H*", "times": "1/6", "values": "as above"}, {"step": "CH3* + H* → CH4*", "times": "1/2", "rev-vdW-DF2": [0.22, 1.1, 2.5, 4.6, 6.1], "r²SCAN+rVV10": [0.35, 1.29, 0.4, 2.9, 4.7], "optB88-vdW": [0.06, 1.04, 3.2, 5.2, 6.6], "RPBE": [-0.34, 0.93, 4.4, 6.2, 7.5], "bonds_at_the_saddle": "C–H 1.57 Å", "log10_prefactor": 14.3}, {"step": "CH4* → CH4(g)", "times": "1/2", "rev-vdW-DF2": [0.13, 0.13, 11.5, 11.5, 11.5], "r²SCAN+rVV10": [0.16, 0.16, 11.1, 11.2, 11.2], "optB88-vdW": [0.17, 0.17, 11.0, 11.1, 11.2], "RPBE": [-0.06, 0.0, 13.0, 13.1, 12.9], "log10_prefactor": 12.6}]}]}, "competing_reactions": {"fastest_steps_of_each_reactant_and_ligand": {"Co(iPr-amd)2*": [{"step": "Co(iPr-amd)2* → Co(iPr-amd)* + iPr-amd*", "values": "as above"}, {"step": "Co(iPr-amd)2* + H* → Co(iPr-amd)* + HiPr-amd*", "note": "Its top is the highest of several saddles.", "rev-vdW-DF2": [-0.19, 0.98, 4.2, 6.0, 7.2], "r²SCAN+rVV10": [0.05, 1.07, 3.2, 5.2, 6.5], "optB88-vdW": [-0.04, 0.98, 4.2, 6.0, 7.2], "RPBE": [-0.2, 0.74, 6.7, 8.0, 9.0], "bonds_at_the_saddle": "Co–N 3.71 Å, N–H 1.45 Å", "log10_prefactor": 14.6}, {"step": "Co(iPr-amd)2* → Co(CH3CH(CH2)NC(CH3)NCH(CH3)CH3)(iPr-amd)* + H*", "rev-vdW-DF2": [-0.93, 0.87, 2.9, 4.3, 5.2], "r²SCAN+rVV10": [-0.93, 1.16, -0.2, 1.7, 3.1], "optB88-vdW": [-0.76, 1.03, 1.1, 2.8, 4.0], "RPBE": [-0.38, 1.54, -4.3, -1.6, 0.2], "bonds_at_the_saddle": "C–H 1.52 Å", "log10_prefactor": 11.9}, {"step": "Co(iPr-amd)2* → Co(iPr-amd)2(g)", "rev-vdW-DF2": [3.02, 3.02, -10.8, -5.1, -1.2], "r²SCAN+rVV10": [3.11, 3.11, -11.7, -5.9, -1.8], "optB88-vdW": [3.23, 3.23, -12.9, -6.9, -2.7], "RPBE": [-1.28, 0.0, 13.0, 13.1, 13.1], "log10_prefactor": 21.4}], "iPr-amd*": [{"step": "iPr-amd* → CH3CH(CH2)NC(CH3)NCH(CH3)CH3* + H*", "rev-vdW-DF2": [-0.18, 0.77, 5.5, 6.6, 7.4], "r²SCAN+rVV10": [-0.29, 0.87, 4.4, 5.7, 6.7], "optB88-vdW": [0.01, 0.94, 3.7, 5.1, 6.2], "RPBE": [0.35, 1.31, -0.3, 1.9, 3.4], "bonds_at_the_saddle": "C–H 1.58 Å", "log10_prefactor": 13.4}], "CH3*": [{"step": "CH3* → CH2* + H*", "values": "as above"}, {"step": "CH3* → CH3(g)", "rev-vdW-DF2": [2.26, 2.26, -6.7, -2.6, 0.2], "r²SCAN+rVV10": [2.21, 2.21, -6.2, -2.2, 0.5], "optB88-vdW": [2.14, 2.14, -5.4, -1.6, 1.1], "RPBE": [1.57, 1.57, 0.7, 3.4, 5.3], "log10_prefactor": 17.2}]}, "the_precursor_alone": {"about": "One dose and purge of the precursor on the clean face at 400 °C, in rev-vdW-DF2's simulation.", "gases_given_off_less_taken_up_per_nm2": {"H2(g)": 14, "HCN(g)": 3.7, "Co(iPr-amd)2(g)": -0.97, "CH3CN(g)": 0.11, "HiPr-amd(g)": 0.014}, "left_on_each_nm2": {"C*": 11, "C2*": 0.18, "CN*": 0.071}, "one_of_its_routes": "Co(iPr-amd)2(g) → Co(s) + 4 HCN(g) + 15 H2(g) + 12 C*", "steps": [{"step": "Co(iPr-amd)2(g) → Co(iPr-amd)2*", "values": "as above"}, {"step": "Co(iPr-amd)2* → Co(iPr-amd)* + iPr-amd*", "values": "as above"}, {"step": "Co(iPr-amd)* → Co* + iPr-amd*", "values": "as above"}, {"step": "iPr-amd* → CH3CH(CH2)NC(CH3)NCH(CH3)CH3* + H*", "times": "2", "values": "as above"}, {"step": "CH3CH(CH2)NC(CH3)NCH(CH3)CH3* → CH3CH(CH)NC(CH3)NCH(CH3)CH3* + H*", "times": "2", "rev-vdW-DF2": [-0.08, 0.54, 8.9, 9.7, 10.3], "r²SCAN+rVV10": [0.06, 0.83, 5.8, 7.2, 8.1], "optB88-vdW": [-0.08, 0.58, 8.4, 9.3, 10.0], "RPBE": [-0.18, 0.65, 7.7, 8.7, 9.5], "bonds_at_the_saddle": "C–H 1.70 Å", "log10_prefactor": 14.5}, {"step": "CH3CH(CH)NC(CH3)NCH(CH3)CH3* → CH3CH(CH)NC(CH3)NCH(CH2)CH3* + H*", "times": "2", "rev-vdW-DF2": [-0.06, 0.74, 6.5, 7.6, 8.4], "r²SCAN+rVV10": [-0.07, 0.92, 4.6, 6.0, 7.0], "optB88-vdW": [0.13, 0.82, 5.6, 6.9, 7.8], "RPBE": [0.39, 0.95, 4.2, 5.7, 6.8], "bonds_at_the_saddle": "C–H 1.57 Å", "log10_prefactor": 14.1}, {"step": "CH3CH(CH)NC(CH3)NCH(CH2)CH3* → CH3CH(CH)NC(CH3)NCH(CH)CH3* + H*", "times": "2", "rev-vdW-DF2": [-0.2, 0.56, 8.6, 9.4, 10.0], "r²SCAN+rVV10": [-0.4, 0.76, 6.4, 7.6, 8.5], "optB88-vdW": [-0.17, 0.52, 8.9, 9.7, 10.3], "RPBE": [-0.14, 0.48, 9.4, 10.1, 10.6], "bonds_at_the_saddle": "C–H 1.68 Å", "log10_prefactor": 14.3}, {"step": "CH3CH(CH)NC(CH3)NCH(CH)CH3* → CH3CH(C)NC(CH3)NCH(CH)CH3* + H*", "times": "2", "rev-vdW-DF2": [-0.09, 0.48, 9.0, 9.8, 10.3], "r²SCAN+rVV10": [0.47, 0.93, 4.2, 5.8, 6.9], "optB88-vdW": [-0.09, 0.5, 8.8, 9.6, 10.2], "RPBE": [-0.13, 0.51, 8.7, 9.5, 10.1], "bonds_at_the_saddle": "C–H 1.59 Å", "log10_prefactor": 14.0}, {"step": "CH3CH(C)NC(CH3)NCH(CH)CH3* → CH3CH(CH)NC(CH3)N* + CH3CHC*", "times": "2", "rev-vdW-DF2": [-0.54, 0.58, 7.8, 8.8, 9.5], "r²SCAN+rVV10": [-0.9, 0.26, 11.3, 11.6, 11.9], "optB88-vdW": [-0.5, 0.62, 7.4, 8.4, 9.2], "RPBE": [-0.53, 0.82, 5.2, 6.7, 7.7], "bonds_at_the_saddle": "C–N 2.01 Å", "log10_prefactor": 13.9}, {"step": "CH3CH(CH)NC(CH3)N* → CH3CH(C)NC(CH3)N* + H*", "times": "2", "rev-vdW-DF2": [-0.21, 0.53, 8.7, 9.5, 10.1], "r²SCAN+rVV10": [0.38, 0.8, 5.9, 7.2, 8.1], "optB88-vdW": [-0.24, 0.57, 8.3, 9.2, 9.8], "RPBE": [-0.41, 0.62, 7.7, 8.7, 9.4], "bonds_at_the_saddle": "C–H 1.69 Å", "log10_prefactor": 14.2}, {"step": "CH3CH(C)NC(CH3)N* → CH3C(N)N* + CH3CHC*", "times": "2", "rev-vdW-DF2": [-0.18, 0.75, 6.0, 7.3, 8.2], "r²SCAN+rVV10": [-0.38, 0.47, 8.9, 9.7, 10.2], "optB88-vdW": [-0.1, 0.81, 5.3, 6.7, 7.7], "RPBE": [0.06, 1.08, 2.4, 4.3, 5.7], "bonds_at_the_saddle": "C–N 2.04 Å", "log10_prefactor": 13.8}, {"step": "CH3C(N)N* → CH3CN* + N*", "times": "2", "rev-vdW-DF2": [-0.34, 0.81, 5.2, 6.7, 7.7], "r²SCAN+rVV10": [-0.01, 1.06, 2.5, 4.4, 5.8], "optB88-vdW": [-0.33, 0.78, 5.4, 6.8, 7.8], "RPBE": [-0.22, 0.84, 4.9, 6.4, 7.5], "bonds_at_the_saddle": "C–N 1.96 Å", "log10_prefactor": 13.7}, {"step": "CH3CHC* → CH2CHC* + H*", "times": "4", "rev-vdW-DF2": [-0.06, 0.84, 5.1, 6.4, 7.4], "r²SCAN+rVV10": [-0.16, 0.99, 3.6, 5.1, 6.3], "optB88-vdW": [0.1, 0.95, 4.1, 5.5, 6.6], "RPBE": [0.33, 1.13, 2.0, 3.9, 5.2], "bonds_at_the_saddle": "C–H 1.57 Å", "log10_prefactor": 13.9}, {"step": "CH2CHC* → CHCHC* + H*", "times": "4", "rev-vdW-DF2": [-0.05, 0.45, 9.6, 10.2, 10.7], "r²SCAN+rVV10": [0.1, 0.67, 7.3, 8.3, 9.1], "optB88-vdW": [-0.01, 0.5, 9.0, 9.8, 10.3], "RPBE": [0.05, 0.56, 8.4, 9.3, 9.9], "bonds_at_the_saddle": "C–H 1.66 Å", "log10_prefactor": 14.2}, {"step": "CH3CN* → CH2CN* + H*", "times": "2", "rev-vdW-DF2": [0.39, 0.87, 5.1, 6.4, 7.4], "r²SCAN+rVV10": [0.44, 1.07, 2.9, 4.7, 5.9], "optB88-vdW": [0.45, 0.96, 4.0, 5.6, 6.7], "RPBE": [0.56, 1.07, 2.9, 4.6, 5.9], "bonds_at_the_saddle": "C–H 1.60 Å", "log10_prefactor": 14.0}, {"step": "CH2CN* → CHCN* + H*", "times": "2", "rev-vdW-DF2": [0.15, 0.84, 5.3, 6.6, 7.6], "r²SCAN+rVV10": [0.02, 0.94, 4.2, 5.8, 6.8], "optB88-vdW": [0.22, 0.9, 4.6, 6.1, 7.1], "RPBE": [0.3, 0.96, 4.0, 5.6, 6.7], "bonds_at_the_saddle": "C–H 1.59 Å", "log10_prefactor": 14.0}, {"step": "CHCHC* → CHC* + CH*", "times": "4", "rev-vdW-DF2": [-0.07, 0.83, 4.9, 6.4, 7.4], "r²SCAN+rVV10": [-0.01, 0.93, 3.8, 5.5, 6.6], "optB88-vdW": [-0.05, 0.88, 4.4, 5.9, 7.1], "RPBE": [-0.01, 0.91, 4.1, 5.7, 6.8], "bonds_at_the_saddle": "C–C 2.00 Å", "log10_prefactor": 13.7}, {"step": "CHCN* → CN* + CH*", "times": "2", "rev-vdW-DF2": [-0.37, 0.61, 6.1, 7.2, 8.0], "r²SCAN+rVV10": [-0.04, 0.8, 4.1, 5.6, 6.6], "optB88-vdW": [-0.41, 0.58, 6.4, 7.5, 8.2], "RPBE": [-0.31, 0.67, 5.5, 6.7, 7.6], "bonds_at_the_saddle": "C–C 2.24 Å", "log10_prefactor": 12.6}, {"step": "CHC* → CH* + C*", "times": "4", "rev-vdW-DF2": [0.49, 1.36, -1.0, 1.4, 3.2], "r²SCAN+rVV10": [1.23, 1.84, -6.2, -2.9, -0.5], "optB88-vdW": [0.47, 1.36, -1.1, 1.3, 3.1], "RPBE": [0.66, 1.48, -2.4, 0.3, 2.2], "bonds_at_the_saddle": "C–C 1.91 Å", "log10_prefactor": 13.3}, {"step": "CH* → C* + H*", "times": "8", "values": "as above"}, {"step": "CN* + H* → HCN*", "times": "2", "rev-vdW-DF2": [-0.03, 0.89, 4.2, 5.9, 7.0], "r²SCAN+rVV10": [0.04, 1.07, 2.4, 4.3, 5.7], "optB88-vdW": [-0.03, 0.91, 4.0, 5.7, 6.9], "RPBE": [-0.04, 0.91, 4.0, 5.7, 6.9], "bonds_at_the_saddle": "C–H 1.60 Å", "log10_prefactor": 13.7}, {"step": "CH* + N* → HCN*", "times": "2", "rev-vdW-DF2": [0.03, 1.24, -0.1, 2.2, 3.9], "r²SCAN+rVV10": [-0.79, 0.91, 3.4, 5.1, 6.3], "optB88-vdW": [0.06, 1.26, -0.3, 2.0, 3.7], "RPBE": [-0.16, 1.16, 0.8, 3.0, 4.5], "bonds_at_the_saddle": "C–N 1.89 Å", "log10_prefactor": 13.1}, {"step": "HCN* → HCN(g)", "times": "4", "rev-vdW-DF2": [1.91, 1.91, -3.1, 0.4, 2.8], "r²SCAN+rVV10": [2.08, 2.08, -4.9, -1.1, 1.5], "optB88-vdW": [1.76, 1.76, -1.4, 1.7, 3.9], "RPBE": [1.01, 1.01, 6.5, 8.3, 9.5], "log10_prefactor": 17.2}, {"step": "2 H* → H2*, with no saddle by assumption", "times": "15", "note": "Many starts of H2* fell apart as they relaxed on the learned potential PET-MAD, so the simulation lets it split and rejoin with no saddle, beside any path that has one. DFT didn't test that.", "reaction_energy_eV": {"rev-vdW-DF2": 0.81, "r²SCAN+rVV10": 0.94, "optB88-vdW": 0.78, "RPBE": 0.78}}, {"step": "H2* → H2(g)", "times": "15", "rev-vdW-DF2": [0.29, 0.29, 11.6, 12.0, 12.3], "r²SCAN+rVV10": [0.34, 0.34, 11.0, 11.6, 11.9], "optB88-vdW": [0.22, 0.22, 12.4, 12.7, 12.9], "RPBE": [0.02, 0.02, 13.0, 13.1, 13.1], "log10_prefactor": 14.6}, {"step": "Co* → Co(s)", "values": "as above"}]}, "by_thermodynamics": {"about": "Each reactant's most favourable overall reaction by itself or with the film, whatever its rate, among the calculated solids and this network's gases, by rev-vdW-DF2's free energy at 300 °C.", "Co(iPr-amd)2": {"reaction": "Co(iPr-amd)2(g) → Co(s) + 15/2 C(s) + 2 N2(g) + 17/2 CH4(g)", "electronic energy, and free energy at 200, 300 and 400 °C with each gas at 1 bar, in eV": {"rev-vdW-DF2": [-4.5, -11.55, -12.83, -14.09], "r²SCAN+rVV10": [-3.9, -10.94, -12.23, -13.49], "optB88-vdW": [-4.57, -11.61, -12.9, -14.16], "RPBE": [-5.61, -12.66, -13.94, -15.2]}, "agreement": "The functionals agree on the sign at 300 °C, where they differ by up to 1.71 eV, or 13% of its mean size."}, "Al(CH3)3": {"reaction": "Co(s) + Al(CH3)3(g) → CoAl(s) + 3/4 C(s) + 9/4 CH4(g)", "electronic energy, and free energy at 200, 300 and 400 °C with each gas at 1 bar, in eV": {"rev-vdW-DF2": [-2.48, -2.77, -2.83, -2.89], "r²SCAN+rVV10": [-2.38, -2.67, -2.73, -2.79], "optB88-vdW": [-2.32, -2.61, -2.67, -2.73], "RPBE": [-2.26, -2.55, -2.61, -2.67]}, "agreement": "The functionals agree on the sign at 300 °C, where they differ by up to 0.22 eV, or 8% of its mean size."}}, "decomposition_in_the_gas": {"method": "Single points in Gaussian bases in our DFT code, on PBE0-D3(BJ) structures, for the single steps that a search with the learned potential OrbMol-v2 found likeliest. Saddles have transition-state theory's rates, and bonds that break without one a ceiling, from rejoining at every collision. The rates are for 10 Pa of the vapour in 100 Pa of N2, and are forward ones alone, so less is lost where the products rejoin. Surfaces, chains and routes of several steps aren't counted, and can be far faster. Against 5 measured rates of silanes' and aluminium alkyls' eliminations at high pressure, the rates were off by a mean factor of 18.1 in ωB97M-V, 19.8 in PBE0-D3(BJ) and 86.0 in r²SCAN-D4. As free-energy barriers, in ωB97M-V, 8 differences between them of over 0.2 eV (0.68 on average) were 29% off, and 100% had the right sign. So ωB97M-V missed our pass mark (tenfold, with differences under 50% off and 85% right in sign). No transition metal's rate was checked, nor the slowing at low pressure. These rates aren't in the simulation.", "Co(iPr-amd)2": {"fastest_at_400_°C": "Co(iPr-amd)2 → CoH(iPr-amd) + CH3CH(CH3)NC(CH3)NC(CH3)CH3", "log10 of the calculated channels' forward rate per second at 200, 300 and 400 °C": {"ωB97M-V": [-5.5, -2.3, 0.0], "PBE0-D3(BJ)": [-6.2, -1.9, 0.3], "r²SCAN-D4": [-5.7, -0.9, 1.3], "ωB97M(2)": [-6.5, -2.5, -0.1]}}, "Al(CH3)3": {"fastest_at_400_°C": "Al(CH3)3 → Al(CH3)2 + CH3", "log10 of a ceiling on the calculated channels' forward rate per second at 200, 300 and 400 °C": {"ωB97M-V": [-21.6, -14.8, -9.9], "PBE0-D3(BJ)": [-18.9, -12.6, -8.1], "r²SCAN-D4": [-17.6, -11.4, -7.1], "ωB97M(2)": [-21.1, -14.3, -9.6], "CCSD(T)": [-20.3, -13.7, -9.0]}}}}, "simulated_growth": {"about": "Simulated every 25 °C. Growth is the metal's atoms a nm² in the last cycle, and counts from 0.15. It's unlimited, as in chemical vapour deposition, if it's over 30 or if a dose of the precursor by itself still deposits over a quarter as much after 200 to 1,900 s of it, on the shared steps, which lack any traps or routes that this cycle's add. That deposit may then still be changing, by tenfold or more. What one reactant deposits otherwise is named at about that share, and etching is a net loss of the metal. Such rates assume an endless supply of gas. Self-limited growth needn't be saturated, since the cycle may clear the residues that stop a reactant by itself. A window is where growth is self-limited, the metal's share of the deposit is within 9 at.% of the film's, the precursor doesn't go on depositing with its residues, and no foreign solid is named. One is named only if it's favoured at the end of every dose (in unlimited growth, of the precursor's), among the elements and the incomplete set of compounds, nearly all binary, that were calculated. The face also has to hold over one atom a nm² of each of its foreign elements, even if only in whole ligands, so a solid may be favoured within a window too. Of several, the one that gains most for each of its atoms is named, though another may be more stable. All four functionals put every checked deposition from a halide, a carbonyl or RuO4 too far uphill, by about half of its enthalpy's mean size, so a lack of growth, or etching, may be false even where they agree.", "doubt": "As the precursor lands, a ligand already lets go of much of its hold on the metal, so its binding includes that, and its first barriers aren't those of the whole molecule. Whether a search finds such a form is partly chance, and can make similar precursors' binding differ by over 2 eV. The precursor's carbon has no sink in the model's main runs, so any that stays shuts the face, and limits the growth by assumption. A lack of deposition by the precursor alone, or a window's upper end, is therefore no sign that it's stable. In the other limit, if its carbon can also become graphite with no barrier, which may be too easy, the precursor alone first goes on depositing at 375 °C in rev-vdW-DF2. Only bare C atoms and chains become graphite, so any other fragments can jam the face, and delay that by over 100 K. Each functional takes free Co(iPr-amd)2 at its own lowest spin, with 1 unpaired electron in rev-vdW-DF2, but 3 in r²SCAN+rVV10 and 3 in RPBE. On the face they all began from rev-vdW-DF2's spin, so one that favours another may bind it too weakly, by up to several tenths of an eV. Near or below the simulated amounts of C*, DFT's layers rebuild the face or react, so their saturation is unsure, and a real face may go on reacting.", "rev-vdW-DF2": {"outcomes": {"50 to 75 °C": "no growth of Co, with solid C favoured", "100 °C": "no growth of Co, with solid AlN favoured", "125 to 450 °C": "no growth of Co, with solid C favoured", "475 to 500 °C": "no growth of Co, with solid C favoured; the co-reactant by itself, from the clean face, goes on depositing its own metal", "525 to 650 °C": "the cycles deposit an excess of the co-reactant's metal, with solid C favoured; the co-reactant by itself, from the clean face, goes on depositing its own metal"}, "°C": [100, 150, 200, 250, 300, 350, 400], "Co in a cycle": [0, 0, 0, 0, 0, 0, 0], "Al in a cycle": [0, 0, 0, 0, 0, 0, 0.026], "Co from the precursor alone, with no sink for its carbon": [0, 0, 0, 0, 0, 0, 0], "Co from the precursor alone, if its residues can form solids, and its carbon graphite, with no barrier": [0.0096, 0, 0, 0, 0.016, 0.1, 0.6], "C left in broken ligands by its first dose": [10, 9.6, 8.4, 8.7, 10, 12], "at_400_°C_where_the_cycles_give_no_growth": {"left_on_each_nm2": {"Al*": 15, "Al(CH3)*": 7.9}}}, "r²SCAN+rVV10": {"outcomes": {"50 °C": "no growth of Co, with solid AlN favoured", "75 to 250 °C": "no growth of Co, with solid C favoured", "275 to 300 °C": "no growth of Co, with solid C favoured; the co-reactant by itself, from the clean face, goes on depositing its own metal", "325 to 650 °C": "the cycles deposit an excess of the co-reactant's metal, with solid C favoured; the co-reactant by itself, from the clean face, goes on depositing its own metal"}, "°C": [100, 150, 200, 250, 300, 350, 400], "Co in a cycle": [0, 0, 0, 0, 0, 0, 0], "Al in a cycle": [0, 0, 0, 0.093, 0.9, 4.8, 22], "Co from the precursor alone, with no sink for its carbon": [0, 0, 0, 0, 0, 0, 0], "Co from the precursor alone, if its residues can form solids, and its carbon graphite, with no barrier": [0, 0.03, 0.31, 2.1, 6.9, 28, 120], "atoms from Al(CH3)3 alone, in one dose after a long exposure of the clean face": [0, 0, 0, 0.077, 0.88, 4.8, 22], "C left in broken ligands by its first dose": [10, 8.7, 6.2, 7.0, 8.8, 9.4, 9.5], "at_300_°C_where_the_cycles_give_no_growth": {"left_on_each_nm2": {"Al*": 15, "Al(CH3)*": 8.2, "C2*": 3.7, "C*": 2.0}}}, "optB88-vdW": {"outcomes": {"50 to 400 °C": "no growth of Co, with solid C favoured", "425 to 450 °C": "no growth of Co, with solid C favoured; the co-reactant by itself, from the clean face, goes on depositing its own metal", "475 to 650 °C": "the cycles deposit an excess of the co-reactant's metal, with solid C favoured; the co-reactant by itself, from the clean face, goes on depositing its own metal"}, "°C": [100, 150, 200, 250, 300, 350, 400], "Co in a cycle": [0, 0, 0, 0, 0, 0, 0], "Al in a cycle": [0, 0, 0, 0, 0, 0.019, 0.14], "Co from the precursor alone, with no sink for its carbon": [0, 0, 0, 0, 0, 0, 0], "Co from the precursor alone, if its residues can form solids, and its carbon graphite, with no barrier": [0.018, 0.026, 0.0083, 0, 0.018, 0.12, 0.72], "atoms from Al(CH3)3 alone, in one dose after a long exposure of the clean face": [0, 0, 0, 0, 0, 0.018, 0.12], "C left in broken ligands by its first dose": [10, 9.6, 9.4, 9.1, 8.8, 10, 12], "at_400_°C_where_the_cycles_give_no_growth": {"left_on_each_nm2": {"Al*": 15, "Al(CH3)*": 8.0}}}, "RPBE": {"outcomes": {"50 to 275 °C": "no growth of Co, with solid C favoured", "300 °C": "no growth of Co, with solid C favoured; the co-reactant by itself, from the clean face, goes on depositing its own metal", "325 to 650 °C": "the cycles deposit an excess of the co-reactant's metal, with solid C favoured; the co-reactant by itself, from the clean face, goes on depositing its own metal"}, "°C": [100, 150, 200, 250, 300, 350, 400], "Co in a cycle": [0, 0, 0, 0, 0, 0, 0], "Al in a cycle": [0, 0, 0, 0, 0.61, 4.7, 28], "Co from the precursor alone, with no sink for its carbon": [0, 0, 0, 0, 0, 0, 0], "Co from the precursor alone, if its residues can form solids, and its carbon graphite, with no barrier": [0, 0, 0, 0, 0, 0, 0], "atoms from Al(CH3)3 alone, in one dose after a long exposure of the clean face": [0, 0, 0, 0, 0.43, 4.4, 28], "C left in broken ligands by its first dose": [0, 0, 0, 0, 0, 0, 0], "at_300_°C_where_the_cycles_give_no_growth": {"left_on_each_nm2": {"Al*": 15, "Al(CH3)*": 6.9, "C*": 3.8, "C2*": 2.2}}}, "rev-vdW-DF2, if every adsorbate crowds every other": {"50 to 650 °C": "no growth of Co, with solid C favoured"}}, "one_simulated_cycle": {"about": "Cycle 100 of rev-vdW-DF2's simulation at 400 °C, on each nm². Only the largest amounts are given.", "doses": [{"dose": "Co(iPr-amd)2", "gases_given_off_less_taken_up": {"H2(g)": 0.011, "C2H2(g)": 0.0053}, "left_after_its_purge": {"Al*": 15, "C*": 14, "Al(CH3)*": 7.9}}, {"dose": "Al(CH3)3", "gases_given_off_less_taken_up": {"H2(g)": 0.066, "C2H2(g)": 0.033, "Al(CH3)3(g)": -0.026}, "left_after_its_purge": {"Al*": 15, "C*": 14, "Al(CH3)*": 7.9}}]}, "simulated_window_up_to_400_°C": {"rev-vdW-DF2": "none", "r²SCAN+rVV10": "none", "optB88-vdW": "none", "RPBE": "none", "agreement": "No functional has one.", "rev-vdW-DF2, if every adsorbate crowds every other": "none", "rev-vdW-DF2, if the steps whose tops weren't found have no barrier": "none"}}